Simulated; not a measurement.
{"formula": "Ti2MnPt9", "space_group": "P4/mmm", "property": "Bader charges", "method": {"name": "r²SCAN, with Bader's analysis of the density", "program": "our DFT code", "known_error": "In our tests on over 100 crystals, our DFT code's and VASP's mean charges of an element differed by 0.01 e in the median, and by about 0.3 e at most, in perchlorates, where our DFT code's match a calculation with all the electrons."}, "notes": ["Sites are numbered by element in the order of the structure's list, and are given only where an element's atoms differ by 0.05 e or more.", "A Bader charge is not an oxidation state: in a salt it's usually smaller, and in an alloy it also counts how the atoms share the space.", "Our own script averages the atoms' charges, and gives any maximum of the density on a bond between two like atoms of a non-metal or metalloid to those atoms.", "Electrons between the atoms, as in an electride, count as an atom's unless the density has a maximum there.", "The values leave out spin–orbit coupling.", "The remaining notes are on the crystal's structure and ground state.", "r²SCAN can give a metal moments that are too large, or that the real one lacks, and can choose the wrong order."], "caution": "The crystal's structure or ground state is in some doubt; see the notes after the results.", "values": {"mean_charges_e": {"Ti": 1.7, "Mn": 1.1, "Pt": -0.5}, "charges_of_unlike_sites_e": {"Pt1": -0.44, "Pt2": -0.53, "Pt3": -0.53, "Pt4": -0.48}, "mean_basin_volumes_Å3": {"Ti": 8.7, "Mn": 9.8, "Pt": 17.0}}, "structure": {"cell": {"a": 3.92, "c": 11.743}, "sites": [["Ti", "2g", 0, 0, 0.3286], ["Mn", "1a", 0, 0, 0], ["Pt", "1c", 0.5, 0.5, 0], ["Pt", "2e", 0, 0.5, 0.5], ["Pt", "2h", 0.5, 0.5, 0.3349], ["Pt", "4i", 0, 0.5, 0.1703]], "relaxed_in": "r²SCAN", "starting_structure": "a calculated one from the Alexandria database"}, "ground_state": {"method": "r²SCAN", "program": "our DFT code", "energy_above_hull_meV_per_atom": 0, "magnetic_order": "antiferromagnetic", "kind_of_order_is_decided_in_this_method": false}, "notes_on_the_results": {"notes": ["The remaining notes are on the crystal's structure and ground state.", "The magnetic order is undecided, since the lowest states are too close to rank with confidence."]}, "run_times": {"this_property": ["Our DFT code, r²SCAN single point with Bader charges (24 atoms, 300 k-points, spin-polarised): 82 s on 16 vCPUs (AMD EPYC)."]}}